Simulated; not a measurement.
{"formula": "LaIr4In6", "space_group": "I-42m", "property": "Bader charges", "method": {"name": "r²SCAN, with Bader's analysis of the density", "program": "our DFT code", "known_error": "In our tests on over 100 crystals, our DFT code's and VASP's mean charges of an element differed by 0.01 e in the median, and by about 0.3 e at most, in perchlorates, where our DFT code's match a calculation with all the electrons."}, "notes": ["Sites are numbered by element in the order of the structure's list, and are given only where an element's atoms differ by 0.05 e or more.", "A Bader charge is not an oxidation state: in a salt it's usually smaller, and in an alloy it also counts how the atoms share the space.", "Our own script averages the atoms' charges, and gives any maximum of the density on a bond between two like atoms of a non-metal or metalloid to those atoms.", "Electrons between the atoms, as in an electride, count as an atom's unless the density has a maximum there.", "The values leave out spin–orbit coupling."], "structure": {"cell": {"a": 6.955, "c": 9.971}, "sites": [["La", "2a", 0, 0, 0], ["Ir", "8i", 0.1758, 0.1758, 0.4259], ["In", "4c", 0, 0.5, 0], ["In", "8i", 0.178, 0.178, 0.7057]], "relaxed_in": "r²SCAN", "starting_structure": "a calculated one from the Alexandria database"}, "values": {"mean_charges_e": {"La": 1.54, "Ir": -1.16, "In": 0.52}, "charges_of_unlike_sites_e": {"In1": 0.55, "In2": 0.5}, "mean_basin_volumes_Å3": {"La": 23.0, "Ir": 23.4, "In": 20.7}}, "ground_state": {"method": "r²SCAN", "program": "our DFT code", "energy_above_hull_meV_per_atom": 34, "magnetic_order": "none"}, "run_times": {"this_property": ["Our DFT code, r²SCAN single point with Bader charges (11 atoms, 7×7×7 k-mesh): 43 s on 4 vCPUs (AMD EPYC)."]}}